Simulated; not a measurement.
{"material": "amorphous SiO₂/largely crystalline HfO₂ with an oxide layer of Mg, at 3.6×10¹⁴ cations/cm²", "family": "thinner and thicker dipole layers between amorphous silica and largely crystalline hafnia", "design": {"dopant": "Mg", "codopant": null, "share": 50, "cations": 4}, "added_cations_1e14_per_cm2": {"Mg": 3.63}, "method": "Learned potentials made this structure. NEP89 quenched the two films, and PET-MAD relaxed them, and then, with every mass set to 25 u, melted the middle of the stack at 5000 K, held it at 3200 K for 4.5 ps, cooled it to 1400 K in 9 ps and then to 100 K, and relaxed it. r²SCAN at 500 eV (PAW, Γ point, dipole correction) then relaxed it for up to 12 steps, towards 0.12 eV/Å. Atoms tagged 0 stayed where the potentials put them, and those tagged 2 moved as one body. The undoped stacks' and crystalline oxides' values were calculated beforehand in the DFT code, with the same PAW files. A threshold shift is the vacuum step of a blank, which is the same stack with a layer of HfO₂, less this stack's. The blank's layer has as many cations as this one. What HSE06 adds to the blank is taken from a blank with eight. No cell was tested for whether bonds still join the silica to the hafnia.", "check_against_measurements": "At this dose the method failed its check. With La, Al and Y, mean shifts from the blank were 0.165 V off, where predicting no shift gives 0.166, though the three came out in the measured order. From the stack with no layer, which wasn't the check's zero, they were 0.05 V off. The measured values were interpolated or scaled from other doses, and the other elements and quantities are unchecked at this one. Measured with Mg alone, in other stacks: −0.2 V (Ritzenthaler et al., ICICDT 2015) and −0.5 V (Sato et al., VLSI Symposium 2008), both at unknown doses.", "limits": "There is no silicon channel, gate metal or fixed charge, and the layer was put at the interface by hand. The potentials have no explicit long-range electrostatics. PET-MAD's energies favour large dipoles more than r²SCAN's do, so it probably exaggerates differences between layers. The slab's free faces can set its gap. The melt's height is fixed by an assumed volume for each oxide, which the added thickness mostly repeats.", "note": "This is one small glass. Its step scatters from glass to glass by 0.6 to 1.2 V, depending on the layer, so only the mean of many is a prediction. A state's shares are as the DFT code divides it among the atoms, and another division would give other shares.", "zero_of_the_shifts": "The blank only adds HfO₂ to HfO₂, which should shift nothing, yet its vacuum step lies 0.21 ± 0.05 V from that of the stack with no layer, for an unknown cause. So the zero of these shifts is unsure by about that much, and those from the blank were mostly more negative than the measured ones.", "threshold_shift_of_all_cells_V": {"mean": -0.235, "standard_error": 0.078, "cells": 127, "mean_from_the_stack_with_no_layer": -0.021}, "r2SCAN": {"vacuum_step_hafnia_less_silica_eV": -0.553, "slab_gap_eV": 4.206, "highest_filled_state_shares": {"Si": 0.0, "O": 0.93, "Hf": 0.05, "Mg": 0.02}, "lowest_empty_state_shares": {"Si": 0.13, "O": 0.61, "Hf": 0.16, "Mg": 0.1}, "threshold_shift_V": -0.049, "largest_force_left_eV_per_angstrom": 0.088, "dopants": {"Mg": {"effective_coordination_number": 3.53, "oxygen_bond_angstrom": 1.98, "share_of_its_oxygens_on_Si": 0.69, "share_of_its_oxygens_on_Hf": 0.38}}, "Si_O_Si_bridges": 44, "oxygens_on_one_Si": 9, "O_O_bonds": 0}, "structure_from_the_learned_potentials": {"cell_angstrom": [10.5, 10.5, 27.0], "elements": "Si Si O O O O O Si O O Si O O O Si O O O Si O O Si Si O O O O Si O O O O Si O Si O Si O Si O O O O O Si O Si Si Si O O Si Si O O O O O O Si O O O O O Si O Si Si O Si O O O O Hf O Hf Hf Hf O O O O O O Hf Hf Hf O O O Hf Hf Hf O O O O O Hf O O O O Hf Hf O O Hf O Hf O O O Hf Hf O O O Hf Hf O O Hf O Hf Hf O Hf O Hf O O O O O O O O O O O O O O O Mg Mg Mg O Mg", "tags": "00011101010000001100100100011011000111101101111110000000010110110001011022212212211211211212211211212222111122221212121212111122212211111111222211111111", "positions_angstrom": [[7.484, 8.54, 6.068], [7.099, 0.85, 6.057], [1.597, 6.34, 5.726], [5.523, 0.843, 12.299], [4.971, 5.07, 11.982], [7.683, 1.118, 11.297], [4.735, 9.194, 8.735], [2.901, 8.674, 11.728], [6.748, 2.186, 5.191], [9.916, 2.302, 11.145], [2.865, 2.581, 6.193], [6.34, 3.605, 7.301], [8.898, 7.745, 6.115], [1.711, 3.65, 5.757], [1.023, 4.974, 6.368], [5.766, 0.5, 6.957], [2.394, 5.444, 12.256], [4.05, 7.518, 11.94], [5.43, 6.338, 5.832], [4.28, 2.982, 5.553], [6.132, 2.907, 11.019], [6.027, 9.98, 8.207], [9.657, 0.68, 7.887], [7.945, 3.932, 13.189], [5.428, 6.012, 7.447], [2.886, 7.628, 7.683], [1.308, 4.886, 7.97], [3.874, 6.055, 12.669], [1.176, 6.541, 10.266], [9.919, 5.189, 6.176], [6.457, 0.345, 9.482], [6.449, 6.007, 14.02], [6.574, 5.019, 8.084], [10.076, 2.051, 8.682], [5.82, 3.424, 5.76], [1.825, 2.684, 10.034], [5.883, 1.272, 10.72], [10.299, 6.053, 12.604], [1.192, 6.463, 11.886], [6.456, 7.503, 5.402], [4.289, 1.464, 10.027], [10.238, 4.491, 9.91], [7.07, 8.876, 7.616], [1.545, 7.971, 12.383], [5.362, 4.278, 10.646], [6.46, 5.029, 9.688], [7.518, 4.933, 14.396], [4.492, 0.114, 13.401], [9.174, 0.636, 10.897], [3.097, 2.569, 7.793], [2.08, 8.963, 5.597], [1.762, 10.338, 6.427], [2.645, 7.499, 6.078], [8.332, 1.097, 7.077], [2.472, 10.2, 7.871], [7.482, 9.965, 5.257], [10.321, 6.966, 8.127], [2.63, 8.86, 10.133], [4.007, 6.961, 5.389], [0.504, 5.771, 9.062], [4.014, 1.349, 14.363], [2.395, 1.121, 5.673], [9.35, 10.445, 9.357], [4.047, 4.028, 9.739], [0.201, 0.15, 6.757], [9.241, 6.435, 7.005], [7.943, 5.784, 7.697], [0.245, 2.871, 9.857], [3.154, 8.936, 8.605], [9.832, 10.262, 12.012], [3.337, 2.604, 9.393], [5.884, 4.93, 5.104], [5.699, 4.105, 19.879], [5.702, 7.606, 19.873], [8.227, 0.612, 20.073], [10.146, 7.501, 14.495], [8.224, 7.61, 20.07], [4.443, 0.605, 21.456], [5.531, 0.546, 17.852], [9.692, 4.108, 21.468], [2.973, 7.602, 20.064], [1.032, 6.62, 15.668], [4.454, 4.058, 15.832], [0.452, 0.618, 19.875], [4.296, 9.576, 17.851], [4.438, 5.721, 17.675], [4.444, 4.104, 21.462], [8.176, 2.009, 16.335], [1.05, 7.555, 17.517], [5.733, 2.358, 21.836], [1.765, 5.795, 18.235], [0.448, 4.106, 19.885], [9.693, 7.609, 21.457], [8.254, 6.145, 16.915], [0.668, 4.061, 17.747], [3.293, 2.351, 21.891], [1.695, 1.051, 16.044], [9.231, 0.243, 16.932], [0.484, 9.36, 21.819], [6.94, 2.404, 18.096], [1.861, 9.356, 20.352], [0.45, 7.604, 19.875], [2.977, 0.609, 20.066], [3.294, 9.354, 21.877], [9.706, 5.406, 17.846], [0.61, 0.743, 17.603], [5.597, 4.047, 17.534], [7.261, 4.08, 15.897], [8.543, 5.864, 21.89], [9.696, 0.61, 21.46], [5.703, 0.616, 19.877], [1.857, 2.356, 20.365], [0.303, 9.22, 14.761], [5.732, 9.357, 21.824], [3.071, 7.582, 16.895], [7.109, 5.858, 20.362], [3.187, 2.331, 15.881], [8.224, 4.109, 20.082], [3.798, 6.257, 14.256], [3.294, 5.858, 21.888], [4.987, 7.732, 17.825], [7.111, 9.36, 20.36], [1.679, 2.368, 18.32], [9.878, 2.646, 17.123], [7.9, 9.304, 16.449], [4.387, 2.185, 17.504], [4.441, 7.603, 21.452], [1.856, 5.853, 20.364], [8.545, 9.359, 21.888], [3.105, 5.698, 16.027], [0.483, 5.86, 21.836], [7.109, 2.36, 20.367], [6.5, 7.651, 16.41], [1.895, 3.997, 16.079], [6.918, 9.382, 18.279], [1.358, 9.423, 18.171], [6.888, 5.63, 18.237], [8.235, 8.651, 14.516], [9.406, 7.857, 16.856], [5.247, 9.441, 14.133], [8.545, 2.358, 21.896], [5.732, 5.857, 21.828], [0.485, 2.355, 21.839], [2.973, 4.105, 20.079], [3.251, 10.045, 12.469], [6.713, 0.494, 16.216], [8.471, 1.491, 14.436], [9.419, 4.308, 11.981], [9.571, 10.412, 13.887], [6.264, 7.872, 14.338], [8.828, 5.782, 14.982], [7.27, 2.037, 12.974]]}, "structure_after_r2SCAN": {"cell_angstrom": [10.5, 10.5, 27.0], "elements": "Si Si O O O O O Si O O Si O O O Si O O O Si O O Si Si O O O O Si O O O O Si O Si O Si O Si O O O O O Si O Si Si Si O O Si Si O O O O O O Si O O O O O Si O Si Si O Si O O O O Hf O Hf Hf Hf O O O O O O Hf Hf Hf O O O Hf Hf Hf O O O O O Hf O O O O Hf Hf O O Hf O Hf O O O Hf Hf O O O Hf Hf O O Hf O Hf Hf O Hf O Hf O O O O O O O O O O O O O O O Mg Mg Mg O Mg", "tags": "00011101010000001100100100011011000111101101111110000000010110110001011022212212211211211212211211212222111122221212121212111122212211111111222211111111", "positions_angstrom": [[7.484, 8.54, 6.068], [7.099, 0.85, 6.057], [1.597, 6.34, 5.726], [5.601, 0.709, 12.248], [5.071, 4.973, 11.95], [7.785, 1.011, 11.272], [4.735, 9.194, 8.735], [2.951, 8.562, 11.709], [6.748, 2.186, 5.191], [10.014, 2.218, 11.135], [2.865, 2.581, 6.193], [6.34, 3.605, 7.301], [8.898, 7.745, 6.115], [1.711, 3.65, 5.757], [1.023, 4.974, 6.368], [5.766, 0.5, 6.957], [2.482, 5.31, 12.212], [4.084, 7.383, 11.841], [5.43, 6.338, 5.832], [4.28, 2.982, 5.553], [6.202, 2.819, 10.946], [6.027, 9.98, 8.207], [9.657, 0.68, 7.887], [8.08, 3.651, 13.108], [5.428, 6.012, 7.447], [2.886, 7.628, 7.683], [1.308, 4.886, 7.97], [3.957, 5.937, 12.608], [1.264, 6.475, 10.224], [9.919, 5.189, 6.176], [6.511, 0.327, 9.456], [6.652, 5.732, 13.967], [6.574, 5.019, 8.084], [10.076, 2.051, 8.682], [5.82, 3.424, 5.76], [1.87, 2.652, 10.024], [5.921, 1.208, 10.698], [10.401, 5.889, 12.53], [1.288, 6.327, 11.835], [6.456, 7.503, 5.402], [4.312, 1.404, 10.01], [10.264, 4.449, 9.903], [7.07, 8.876, 7.616], [1.616, 7.826, 12.37], [5.44, 4.197, 10.613], [6.511, 4.998, 9.679], [7.703, 4.642, 14.325], [4.66, -0.118, 13.369], [9.271, 0.56, 10.86], [3.097, 2.569, 7.793], [2.08, 8.963, 5.597], [1.762, 10.338, 6.427], [2.645, 7.499, 6.078], [8.332, 1.097, 7.077], [2.472, 10.2, 7.871], [7.482, 9.965, 5.257], [10.321, 6.966, 8.127], [2.638, 8.833, 10.133], [4.007, 6.961, 5.389], [0.501, 5.753, 9.056], [4.282, 1.058, 14.426], [2.395, 1.121, 5.673], [9.4, 10.392, 9.308], [4.116, 3.974, 9.713], [0.201, 0.15, 6.757], [9.241, 6.435, 7.005], [7.943, 5.784, 7.697], [0.295, 2.835, 9.846], [3.154, 8.936, 8.605], [9.994, 10.128, 11.88], [3.378, 2.564, 9.385], [5.884, 4.93, 5.104], [6.018, 3.729, 19.709], [6.02, 7.23, 19.703], [8.545, 0.236, 19.903], [10.359, 7.262, 14.432], [8.542, 7.234, 19.9], [4.761, 0.23, 21.286], [5.806, 0.22, 17.697], [10.011, 3.732, 21.298], [3.291, 7.226, 19.894], [1.293, 6.344, 15.526], [4.658, 3.731, 15.735], [0.771, 0.242, 19.705], [4.555, 9.271, 17.701], [4.765, 5.41, 17.544], [4.763, 3.728, 21.292], [8.435, 1.686, 16.235], [1.284, 7.167, 17.404], [6.051, 1.982, 21.666], [2.12, 5.401, 18.061], [0.767, 3.73, 19.715], [10.011, 7.233, 21.287], [8.53, 5.85, 16.79], [0.92, 3.73, 17.602], [3.612, 1.976, 21.721], [1.894, 0.702, 15.859], [9.47, -0.061, 16.817], [0.803, 8.984, 21.649], [7.23, 2.04, 17.96], [2.18, 8.98, 20.182], [0.769, 7.228, 19.705], [3.295, 0.233, 19.896], [3.612, 8.978, 21.707], [10.102, 5.251, 17.676], [0.871, 0.372, 17.439], [5.866, 3.713, 17.4], [7.466, 3.75, 15.784], [8.862, 5.488, 21.72], [10.015, 0.234, 21.29], [6.022, 0.24, 19.707], [2.175, 1.98, 20.195], [0.474, 8.995, 14.66], [6.051, 8.981, 21.654], [3.329, 7.252, 16.812], [7.427, 5.482, 20.192], [3.361, 2.025, 15.902], [8.543, 3.733, 19.912], [3.988, 6.08, 14.191], [3.613, 5.483, 21.718], [5.245, 7.425, 17.69], [7.43, 8.984, 20.19], [2.012, 2.015, 18.101], [10.126, 2.34, 17.02], [8.152, 8.999, 16.294], [4.678, 1.874, 17.44], [4.76, 7.227, 21.282], [2.175, 5.477, 20.194], [8.864, 8.983, 21.718], [3.349, 5.381, 15.944], [0.802, 5.484, 21.666], [7.427, 1.984, 20.197], [6.78, 7.324, 16.292], [2.096, 3.689, 15.921], [7.19, 9.04, 18.12], [1.594, 9.056, 18.005], [7.228, 5.234, 18.099], [8.432, 8.377, 14.357], [9.667, 7.573, 16.658], [5.461, 9.16, 13.95], [8.863, 1.982, 21.726], [6.051, 5.481, 21.658], [0.803, 1.98, 21.669], [3.292, 3.729, 19.909], [3.35, 9.892, 12.493], [6.964, 0.166, 16.051], [8.696, 1.231, 14.33], [9.524, 4.152, 11.96], [9.769, 10.166, 13.748], [6.499, 7.605, 14.204], [9.055, 5.452, 14.871], [7.392, 1.783, 12.99]]}, "run_times": ["melt and quench of 2 cells with the learned potential PET-MAD, 64 runs (152 atoms): 2,771 to 5,399 s each on 4 vCPUs (AMD EPYC, Intel Xeon).", "r²SCAN relaxation, 128 runs (152 atoms): 72 to 537 s each on 16 vCPUs (AMD EPYC, Intel Xeon).", "HSE06 single point, 4 runs (152 atoms): 340 to 747 s each on 16 vCPUs (AMD EPYC, Intel Xeon)."]}